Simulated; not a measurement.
{"formula": "Ba3Al2P4", "space_group": "C2/c", "property": "Seebeck coefficient against doping and temperature", "of": {"carriers": "electrons"}, "method": {"name": "Boltzmann equation at a constant relaxation time, on HSE06's bands with spin–orbit coupling, as our own script fitted them to its levels and r²SCAN's", "program": "The DFT code and BoltzTraP2 26.3.1", "known_error": "In our only tests with gaps over 1 eV in r²SCAN, on three oxides and TiCoSb, whose gaps reach 2.2 eV, it fell short of all 14 measured coefficients, typically by a third."}, "notes": ["BoltzTraP2 interpolated the bands from 285 k-points that symmetry leaves distinct, and misses further points near the edges by about 1 meV.", "Each mass is that of one parabolic band with as many electrons and the same conductivity or Seebeck coefficient.", "The values without an axis are for grains of all orientations side by side. In so low a symmetry the axes are the conductivity's principal ones, which are found anew at each doping and temperature.", "While one sign of carrier conducts, the coefficient depends on how the relaxation time changes with energy, and not on its length. The second set of values has scattering in proportion to the density of states, which in doped crystals missed measurements by more, nearly always falling short, and sometimes had the wrong sign.", "Doping only moves the Fermi level in the static crystal's bands, which is crude at 10²¹ per cm³. Phonon drag and polarons are left out, and whether the crystal can be so doped or so heated isn't calculated.", "The remaining notes are on the crystal's structure and ground state.", "The gap in r²SCAN+rVV10 is typically 20 to 30% too narrow, by our tests."], "caution": "Some of these results are doubtful; see the notes after them.", "values": {"net_doping_per_cm3": [1e+18, 1e+19, 1e+20, 1e+21], "seebeck_coefficient_microvolt_per_K": {"300 K": [-551, -354, -170, -53], "600 K": [-646, -448, -254, -88], "900 K": [-693, -495, -299, -113]}, "seebeck_coefficient_with_scattering_by_density_of_states_microvolt_per_K": {"300 K": [-505, -308, -125, -24], "600 K": [-585, -388, -195, -45], "900 K": [-634, -436, -240, -67]}, "seebeck_coefficient_by_axis_microvolt_per_K": {"best conducting": {"300 K": [-536, -339, -175, -50], "600 K": [-646, -448, -253, -83], "900 K": [-689, -491, -294, -106]}, "second": {"300 K": [-558, -361, -155, -62], "600 K": [-631, -433, -242, -100], "900 K": [-687, -489, -297, -126]}, "third": {"300 K": [-564, -367, -183, -47], "600 K": [-664, -466, -272, -81], "900 K": [-706, -507, -308, -108]}}, "conductivity_over_relaxation_time_1e18_per_ohm_m_s": {"300 K": [0.025, 0.25, 2.7, 28], "600 K": [0.027, 0.27, 2.7, 25], "900 K": [0.025, 0.25, 2.5, 23]}, "conductivity_over_relaxation_time_by_axis_1e18_per_ohm_m_s": {"best conducting": {"300 K": [0.03, 0.3, 3.1, 32], "600 K": [0.031, 0.31, 3.2, 29], "900 K": [0.029, 0.29, 2.9, 25]}, "second": {"300 K": [0.029, 0.29, 2.9, 27], "600 K": [0.028, 0.28, 2.7, 25], "900 K": [0.025, 0.25, 2.5, 23]}, "third": {"300 K": [0.018, 0.18, 1.9, 24], "600 K": [0.021, 0.21, 2.2, 22], "900 K": [0.022, 0.22, 2.2, 19]}}, "undoped_seebeck_coefficient_microvolt_per_K": {"900 K": 34}, "undoped_seebeck_coefficient_with_scattering_by_density_of_states_microvolt_per_K": {"900 K": 258}, "undoped_seebeck_coefficient_by_axis_microvolt_per_K": {"best conducting": {"900 K": 491}, "second": {"900 K": -621}, "third": {"900 K": -422}}, "undoped_conductivity_over_relaxation_time_1e18_per_ohm_m_s": {"900 K": 0.00015}, "undoped_conductivity_over_relaxation_time_by_axis_1e18_per_ohm_m_s": {"best conducting": {"900 K": 0.00025}, "second": {"900 K": 0.00011}, "third": {"900 K": 8.9e-05}}, "undoped_carriers_of_each_sign_per_cm3": {"900 K": 2800000000000000.0}, "fermi_level_above_the_conduction_band_bottom_eV": {"300 K": [-0.1, -0.04, 0.04, 0.22], "600 K": [-0.25, -0.13, 0.0, 0.21], "900 K": [-0.43, -0.25, -0.07, 0.18]}, "conductivity_mass_in_electron_masses": {"300 K": [1.1, 1.1, 1.1, 1.0], "600 K": [1.1, 1.1, 1.0, 1.1], "900 K": [1.1, 1.1, 1.1, 1.3]}, "seebeck_mass_in_electron_masses": {"300 K": [1.6, 1.6, 1.6, 1.8], "600 K": [1.6, 1.6, 1.6, 1.6], "900 K": [1.6, 1.6, 1.6, 1.4]}, "highest_power_factor_over_relaxation_time_1e10_W_per_m_K2_s": {"300 K": 8.8, "600 K": 24, "900 K": 34}, "doping_at_that_power_factor_per_cm3": {"300 K": 5e+20, "600 K": 4e+20, "900 K": 5e+20}, "seebeck_coefficient_at_that_power_factor_microvolt_per_K": {"300 K": -78, "600 K": -142, "900 K": -167}, "with_a_coefficient_of_at_least_100_microvolt_per_K": {"highest_power_factor_over_relaxation_time_1e10_W_per_m_K2_s": {"300 K": 8.7}, "doping_at_that_power_factor_per_cm3": {"300 K": 3e+20}, "seebeck_coefficient_at_that_power_factor_microvolt_per_K": {"300 K": -101}}, "gap_of_these_bands_eV": 1.76}, "structure": {"cell": {"a": 13.599, "b": 10.476, "c": 6.998, "beta": 94.86}, "sites": [["Ba", "4e", 0, 0.1005, 0.25], ["Ba", "8f", 0.1282, 0.3703, 0.571], ["Al", "8f", 0.2061, 0.1228, 0.9338], ["P", "8f", 0.1222, 0.3141, 0.0275], ["P", "8f", 0.1689, 0.07, 0.6012]], "relaxed_in": "r²SCAN+rVV10", "starting_structure": "a calculated one from the Open Quantum Materials Database"}, "ground_state": {"method": "r²SCAN+rVV10", "program": "dft", "energy_above_hull_meV_per_atom": 12, "magnetic_order": "none"}, "notes_on_the_results": {"notes": ["The bands are r²SCAN's, corrected by a fit to HSE06's own levels at 36 k-points. Near the edges the fit misses a point that is left out of it by about 4 meV, on average.", "The bands have a gap of 1.76 eV, against a gap of 1.42 eV in r²SCAN with spin–orbit coupling.", "Within 0.3 eV of their bottom, the conduction bands have minima at Γ (one valley) and at Γ (one valley, 0.05 eV higher).", "The undoped values hang on the gap, and the coefficient above all on the assumption that electrons and holes have the same relaxation time. At 900 K they hold only for a perfect crystal, since a real one's defects can outnumber so few carriers. At 900 K the coefficient can be tens of μV/K off, since the sums count no state over 18 kT from the Fermi level. At 300 and 600 K the gap is too wide for the sums to give them.", "The highest power factor is sought among the dopings of 10¹⁷ to 10²¹ per cm³ that give the coefficient the carriers' own sign, and leave the Fermi level within 0.5 eV of the gap. At 300 K its coefficient is under 100 μV/K in size, so the carriers' own conduction of heat would leave a poor thermoelectric.", "The remaining notes are on the crystal's structure and ground state.", "The crystal lies 12 meV per atom above another structure of this formula, one from the Materials Project in space group Pnma."]}, "run_times": {"this_property": ["r²SCAN single point (18 atoms, 24 k-points): 10 s on 4 vCPUs (AMD EPYC).", "r²SCAN single point (18 atoms, 90 k-points): 10 s on 16 vCPUs (AMD EPYC).", "r²SCAN single point with band energies (18 atoms, 24 k-points, bands at 64 k-points): 13 s on 16 vCPUs (AMD EPYC).", "r²SCAN single point with band energies (18 atoms, 24 k-points, bands at 5 k-points): 13 s on 4 vCPUs (AMD EPYC).", "r²SCAN+SOC single point with band energies, 7 runs (18 atoms, 24 k-points): from 23 s (bands at 13 k-points) to 2.9 min (bands at 107 k-points) on 16 vCPUs (Intel Xeon), summing to 8.8 min.", "Gaussian-process model of a hybrid's correction to the bands, 3 runs: 2 s each on 4 vCPUs (AMD EPYC), summing to 6 s.", "HSE06+SOC single point with band energies, 2 runs (18 atoms, 8 k-points, light settings): 4.3 min (bands at 18 k-points) and 4.5 min (bands at 13 k-points) on 16 vCPUs (Intel Xeon).", "BoltzTraP2, band interpolation and Boltzmann transport (18 atoms, 16 bands, 285 irreducible k-points): 6 s on 4 vCPUs (AMD EPYC).", "BoltzTraP2, band interpolation and search for valleys (18 atoms, 16 bands, 285 irreducible k-points): 3 s on 4 vCPUs (AMD EPYC).", "Together these used 4.8 vCPU-hours."]}}